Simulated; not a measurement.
{"formula": "TiTaNb4", "space_group": "C2/m", "property": "electric field gradients and quadrupole couplings", "method": {"name": "r²SCAN", "program": "dft", "known_error": "In our tests on 74 crystals, 83 quadrupole couplings of various elements lay typically 10% from the measured ones, and within 25% four times in five, though small ones can be far off."}, "notes": ["The gradients are for atoms at rest. Vzz is the tensor's principal value of largest size. A coupling is the size of eQVzz/h, for the isotope's tabulated quadrupole moment Q (Stone, IAEA, INDC(NDS)-0833, 2021). A site's number counts its element's sites in the structure's order.", "Spin–orbit coupling is left out, which can move the gradients at and beside Ta. In our tests it moved some heavy elements' by next to nothing, and Bi's in Bi₂Se₃ by over half."], "caution": "Some of these results are doubtful; see the notes after them.", "values": {"sites": {"Ti": {"Vzz_1e21_V_per_m2": -0.61, "asymmetry": 0.39, "isotope": "49Ti", "quadrupole_coupling_size_MHz": 3.67, "highest_NQR_line_MHz": 0.774}, "Ta": {"Vzz_1e21_V_per_m2": 3.81, "asymmetry": 0.25, "isotope": "181Ta", "quadrupole_coupling_size_MHz": 292, "highest_NQR_line_MHz": 62.2}, "Nb1": {"Vzz_1e21_V_per_m2": 2.92, "asymmetry": 0.64, "Vzz_axis": "at 36° to its shortest bond (to Nb)", "isotope": "93Nb", "quadrupole_coupling_size_MHz": 22.6, "highest_NQR_line_MHz": 3.63}, "Nb2": {"Vzz_1e21_V_per_m2": -1.54, "asymmetry": 0.17, "Vzz_axis": "at 35° to its shortest bond (to Nb)", "isotope": "93Nb", "quadrupole_coupling_size_MHz": 11.9, "highest_NQR_line_MHz": 1.98}}}, "structure": {"cell": {"a": 10.337, "b": 3.299, "c": 6.597, "beta": 107.86}, "sites": [["Ti", "2a", 0, 0, 0], ["Ta", "2c", 0, 0, 0.5], ["Nb", "4i", 0.3294, 0, 0.166], ["Nb", "4i", 0.3311, 0, 0.6655]], "relaxed_in": "r²SCAN", "starting_structure": "a calculated one from the Alexandria database"}, "ground_state": {"method": "r²SCAN", "program": "dft", "energy_above_hull_meV_per_atom": 30, "magnetic_order": "none"}, "notes_on_the_results": {"notes": ["By Löwdin's projections, Nb1's d orbitals hold 4.45 electrons, and dxy + dx²−y² − (dxz + dyz)/2 − dz² is 0.00, with z along the axis of Vzz; Nb2's d orbitals hold 4.43 electrons, and dxy + dx²−y² − (dxz + dyz)/2 − dz² is −0.03, with z along the axis of Vzz. These counts move charge from anions to cations, so they compare only between sites with like neighbours, and to about 0.03 electron. A positive imbalance makes Vzz more positive, but uneven p orbitals, which aren't counted, often outweigh it.", "At Ti and Ta, a coarser mesh of k-points may change the gradient by up to a quarter, or by 0.04 × 10²¹ V/m² where it is small.", "The remaining notes are on the crystal's structure and ground state.", "The crystal's relaxation began in space group P-1 with 6 atoms in the primitive cell, and ended within 0.03 Å of the higher symmetry of space group C2/m."]}, "run_times": {"this_property": ["r²SCAN single point with electric field gradients, 2 runs (6 atoms): 24 s (1,920 k-points) and 54 s (4,125 k-points) on 16 vCPUs (AMD EPYC).", "r²SCAN single point (6 atoms, 936 k-points): 18 s on 16 vCPUs (AMD EPYC).", "Together these used 26 vCPU-minutes."]}}